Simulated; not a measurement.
{"formula": "BaCuP2", "space_group": "Cmcm", "property": "relaxed structure and formation energy", "method": {"name": "r²SCAN", "program": "dft", "known_error": "On compounds other than oxides and halides in our tests, it missed measured formation enthalpies by 0.06 eV per atom and volumes by 1.6% on average. Its competing phases and elements may have used any of our builds. Put on one zero, their energies agreed within 0.13 meV per atom in nine of ten, but about one magnetic run in fifty ended in another state."}, "notes": ["A learned potential took the relaxation's first steps, and DFT finished it. No distortion of lower symmetry was looked for, except any that an order of spins or orbitals brings, so the crystal may be unstable against one.", "The hull is built from a list of measured and predicted phases of these elements, in the same method. Most of those were relaxed by a learned potential and then loosely by DFT, which in a few left the potential's cell as it was.", "In our tests the cohesive energies of 22 transition metals missed by 0.4 eV per atom on average, and a compound carries its elements' errors in proportion.", "The states at the Fermi level are averaged over about 0.1 eV.", "A label such as P1 counts that element's sites, in the structure's order.", "The formation energy is relative to bcc Ba, fcc Cu and black P (measured enthalpies usually start from red P or else from white P, which lies higher).", "Our list of phases has no other structure of this formula, so none was compared."], "values": {"formation_energy_eV_per_atom": -0.696, "energy_above_hull_meV_per_atom": 102, "cohesive_energy_eV_per_atom": 3.87, "band_gap_eV": 0.0, "states_at_fermi_level_per_eV_per_atom": 0.27, "unenhanced_sommerfeld_coefficient_mJ_per_K2_per_mol_of_atoms": 0.64, "density_g_per_cm3": 5.33, "volume_Å3_per_atom": 20.49, "magnetic_order": "none", "dimensions_of_bonding": 3, "is_polar": false, "nearest_neighbours_Å": {"Cu–P": 2.36, "P–P": 2.4, "Ba–P": 3.19}, "neighbours": {"Ba": "10 P (2 at 3.19, 2 at 3.26 and 6 at 3.37 Å)", "Cu": "5 P (2 at 2.36, 1 at 2.54 and 2 at 2.55 Å) [distorted CuP₅ square pyramid]", "P1": "2 P at 2.40 Å, 1 Cu at 2.54 Å and 6 Ba (2 at 3.26 and 4 at 3.37 Å)", "P2": "4 Cu (2 at 2.36 and 2 at 2.55 Å) and 4 Ba (2 at 3.19 and 2 at 3.37 Å)"}, "shortest_distances_of_other_pairs_Å": {"Ba–Cu": 3.41, "Cu–Cu": 3.76}, "lowest_mixture_of_other_formulas": [{"formula": "Ba2Cu3P4", "space_group": "Ibam", "share_of_atoms": 0.75, "formation_energy_eV_per_atom": -0.73, "structure_is_from": "the Materials Project"}, {"formula": "BaP2", "space_group": "P2_1/c", "share_of_atoms": 0.25, "formation_energy_eV_per_atom": -1.002, "structure_is_from": "the Materials Project"}], "energy_above_that_mixture_meV_per_atom": 102}, "structure": {"cell": {"a": 4.69, "b": 16.43, "c": 4.254}, "sites": [["Ba", "4c", 0, 0.1039, 0.25], ["Cu", "4c", 0, 0.3117, 0.25], ["P", "4c", 0, 0.4663, 0.25], ["P", "4c", 0, 0.751, 0.25]], "relaxed_in": "r²SCAN", "before_relaxation": {"source": "a calculated one from the Alexandria database", "space_group": "Cmcm", "cell": {"a": 4.662, "b": 16.61, "c": 4.296}, "sites": [["Ba", "4c", 0, 0.1039, 0.25], ["Cu", "4c", 0, 0.3128, 0.25], ["P", "4c", 0, 0.4674, 0.25], ["P", "4c", 0, 0.7511, 0.25]]}}, "notes_on_the_results": {"notes": ["Through its 10 P, Ba shares faces with 6 Ba and 5 Cu, edges with 8 Ba, and corners with 4 Ba and 6 Cu. Through its 5 P, Cu shares faces with 5 Ba, edges with 4 Cu, and corners with 6 Ba and 4 Cu (Cu–P–Cu 128 to 134°).", "No moments survive from a start with parallel spins."]}, "run_times": {"relaxation_and_ground_state": ["The learned potential PET-MAD, first guess at the structure, which DFT may not use (8 atoms): 9 s on 4 vCPUs (Intel Xeon).", "r²SCAN single point, 4 runs (8 atoms): from 8 s (224 k-points, light settings) to 16 s (576 k-points) on 4 vCPUs (AMD EPYC), summing to 47 s.", "r²SCAN relaxation, 2 runs (8 atoms): 9 s (280 k-points, 6 steps) and 13 s (576 k-points, 5 steps) on 16 vCPUs (AMD EPYC).", "r²SCAN single point with band energies (8 atoms, 270 k-points, bands at 236 k-points): 8 s on 16 vCPUs (AMD EPYC).", "Together these used 12 vCPU-minutes."]}}